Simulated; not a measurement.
{"material": "amorphous SiO₂/largely crystalline HfO₂ with an oxide layer of 50% Nd and 50% Sc", "family": "dipole layers between amorphous silica and largely crystalline hafnia", "design": {"dopant": "Sc", "codopant": "Nd", "share": 50}, "added_cations_1e14_per_cm2": {"Nd": 3.63, "Sc": 3.63}, "method": "Learned potentials made this structure. NEP89 quenched the two films, and PET-MAD relaxed them, and then, with every mass set to 25 u, melted the middle of the stack at 5000 K, held it at 3200 K for 4.5 ps, cooled it to 1400 K in 9 ps and then to 100 K, and relaxed it. r²SCAN in our DFT code at 500 eV (PAW, Γ point, dipole correction) then relaxed it for up to 12 steps, towards 0.12 eV/Å. Atoms tagged 0 stayed where the potentials put them, and those tagged 2 moved as one body. The undoped stacks' and crystalline oxides' values were calculated beforehand in our DFT code, with the same PAW files. A threshold shift is the vacuum step of a blank, which is the same stack with a layer of HfO₂, less this stack's. The learned potential is poor for open 4f shells, so it melted La in place of Nd, and only the DFT relaxation tells the two apart. There Nd is trivalent, with its 4f electrons held in the core, so their levels are left out of the gap.", "check_against_measurements": "This method missed its check: for six elements, differences between mean shifts were 0.32 V off, where 0.25 was allowed and predicting no change gives 0.44. That supports a large change's direction, and not its size. The other quantities are unchecked. No measured shift was compared for Nd. Measured with Sc alone, in other stacks: −0.05 V for a whole film of its oxide, with fixed charge taken out (Adachi et al., ECS Transactions 11(4), 157, 2007).", "limits": "There is no silicon channel, gate metal or fixed charge, and the layer was put at the interface by hand. The potentials have no explicit long-range electrostatics. PET-MAD's energies favour large dipoles more than r²SCAN's do, so it probably exaggerates differences between layers. The slab's free faces can set its gap. The melt's height is fixed by an assumed volume for each oxide, which the added thickness mostly repeats.", "note": "This is one small glass. Its step scatters from glass to glass by 0.6 to 1.2 V, depending on the layer, so only the mean of many is a prediction. A state's shares are as our DFT code divides it among the atoms, and another division would give other shares.", "caution": "Some of these results are doubtful; see the notes after them.", "zero_of_the_shifts": "The blank only adds HfO₂ to HfO₂, which should shift nothing, yet its vacuum step lies 0.26 ± 0.05 V from that of the stack with no layer, for an unknown cause. So the zero of these shifts is unsure by about that much, and those from the blank were mostly more negative than the measured ones.", "threshold_shift_of_all_cells_V": {"mean": -0.433, "standard_error": 0.063, "cells": 128, "mean_from_the_stack_with_no_layer": -0.168}, "r2SCAN": {"vacuum_step_hafnia_less_silica_eV": -0.081, "slab_gap_eV": 4.15, "highest_filled_state_shares": {"O": 0.95, "Si": 0.0, "Hf": 0.05, "Sc": 0.0, "Nd": 0.0}, "lowest_empty_state_shares": {"O": 0.4, "Si": 0.06, "Hf": 0.04, "Sc": 0.39, "Nd": 0.11}, "threshold_shift_V": -1.27, "largest_force_left_eV_per_angstrom": 1.54, "dopants": {"Nd": {"effective_coordination_number": 5.36, "oxygen_bond_angstrom": 2.394, "share_of_its_oxygens_on_Si": 0.38, "share_of_its_oxygens_on_Hf": 0.43}, "Sc": {"effective_coordination_number": 4.99, "oxygen_bond_angstrom": 2.106, "share_of_its_oxygens_on_Si": 0.21, "share_of_its_oxygens_on_Hf": 0.58}}, "Si_O_Si_bridges": 45, "oxygens_on_one_Si": 6, "O_O_bonds": 0}, "structure_from_the_learned_potentials": {"cell_angstrom": [10.5, 10.5, 29.0], "elements": "O O O O Si O O Si O Si O Si O O O O O Si Si O O Si Si Si O Si O O O Si O O O Si Si O O O Si O Si O O Si O Si O O Si O O O O O Si O O O O O O Si O Si Si O O O Si O O Si O O Hf O O O O O Hf O Hf Hf O O O Hf Hf O Hf Hf O O Hf Hf O O O O O O O O O Hf O O Hf Hf O O O O O O O Hf O O O Hf Hf Hf O Hf Hf O O O Hf O O O Hf O O O Hf O Hf O Hf O O O Sc Nd Nd Sc Sc O O O O O Nd O O O Sc Nd O O", "tags": "11101010110011101010101001111111010100000111000000000001100111001111000111221212221211212222211111112212122121221211212111211122221221122111212211111111111111111111", "positions_angstrom": [[4.991, 5.508, 12.656], [7.74, 8.225, 9.796], [9.872, 2.302, 12.095], [5.884, 2.443, 5.545], [0.816, 1.7, 11.574], [0.564, 1.267, 5.46], [7.283, 1.919, 12.296], [8.22, 1.629, 8.345], [8.882, 6.026, 9.385], [4.416, 5.291, 11.209], [4.979, 0.571, 7.311], [3.121, 4.092, 7.728], [6.664, 10.025, 11.457], [0.572, 9.089, 10.007], [1.12, 6.698, 9.478], [8.508, 2.124, 5.306], [9.204, 9.229, 11.833], [9.2, 8.319, 5.922], [1.532, 8.197, 9.059], [8.0, 7.351, 5.316], [5.637, 1.259, 9.645], [5.835, 0.018, 8.564], [7.685, 8.77, 11.339], [1.862, 1.843, 8.822], [3.276, 1.653, 5.676], [4.42, 7.746, 9.134], [8.463, 1.838, 9.903], [2.957, 4.956, 9.059], [0.399, 4.55, 10.448], [1.765, 5.376, 10.069], [8.308, 4.109, 11.079], [2.711, 5.414, 11.405], [7.012, 6.582, 7.594], [9.378, 5.275, 10.722], [3.934, 6.487, 6.215], [3.035, 8.441, 9.611], [9.583, 1.3, 7.542], [5.411, 6.386, 5.521], [4.66, 1.943, 6.495], [0.157, 7.94, 5.273], [6.974, 6.236, 5.992], [0.953, 0.16, 12.04], [3.172, 1.887, 9.772], [8.437, 2.522, 11.353], [1.915, 0.639, 7.731], [9.534, 1.0, 5.939], [1.792, 3.168, 7.86], [2.84, 7.321, 5.356], [8.152, 7.243, 8.554], [7.395, 0.229, 8.157], [2.162, 9.77, 5.47], [4.149, 7.168, 7.657], [7.429, 4.682, 5.674], [3.195, 5.057, 6.44], [1.643, 8.293, 5.853], [4.736, 1.428, 11.977], [4.85, 6.562, 10.184], [9.048, 9.944, 5.671], [7.467, 2.858, 7.587], [7.334, 7.724, 12.505], [4.803, 3.771, 10.649], [6.163, 0.732, 12.454], [4.41, 3.12, 7.584], [1.981, 0.748, 6.085], [4.582, 2.152, 10.506], [0.714, 1.74, 9.941], [5.424, 9.023, 8.979], [1.933, 2.52, 12.375], [7.337, 3.072, 5.979], [9.196, 7.953, 7.525], [1.437, 8.235, 7.45], [0.342, 9.225, 11.625], [2.503, 1.092, 18.512], [0.505, 5.903, 19.808], [2.244, 0.577, 23.299], [0.491, 6.975, 23.723], [7.855, 0.646, 19.279], [2.247, 9.824, 21.715], [3.75, 8.073, 15.174], [5.745, 9.831, 21.711], [9.243, 0.578, 23.297], [5.744, 7.304, 21.912], [9.241, 9.78, 19.607], [5.744, 0.581, 23.295], [9.221, 3.252, 18.229], [10.203, 0.896, 17.17], [5.744, 2.054, 21.905], [6.226, 0.045, 15.96], [7.495, 8.418, 22.195], [7.495, 4.535, 23.668], [5.744, 5.83, 23.3], [0.496, 3.163, 22.197], [3.995, 4.534, 23.672], [0.552, 3.398, 20.113], [5.734, 4.842, 19.638], [0.554, 2.117, 18.504], [2.065, 6.069, 17.686], [5.764, 3.679, 17.988], [8.063, 6.46, 14.796], [4.37, 0.856, 16.359], [0.494, 4.533, 23.668], [9.245, 7.299, 21.902], [0.488, 8.539, 20.048], [7.497, 6.978, 23.722], [7.52, 8.733, 20.098], [7.495, 3.167, 22.194], [2.244, 7.296, 21.909], [9.499, 8.737, 17.829], [3.993, 8.416, 22.199], [9.143, 4.857, 19.514], [7.494, 9.785, 23.67], [0.493, 9.783, 23.666], [7.438, 3.421, 20.113], [2.244, 2.046, 21.907], [0.343, 0.583, 19.802], [4.049, 9.118, 19.84], [3.992, 6.976, 23.727], [7.341, 2.34, 18.308], [9.245, 2.049, 21.907], [2.061, 3.506, 18.011], [4.081, 5.991, 19.405], [4.039, 2.357, 17.82], [3.994, 3.167, 22.197], [2.321, 4.825, 19.575], [7.398, 5.88, 19.448], [2.125, 9.917, 19.534], [2.244, 5.827, 23.3], [5.744, 4.582, 21.713], [3.994, 1.726, 23.723], [3.996, 9.784, 23.672], [9.96, 9.784, 16.075], [7.493, 1.728, 23.72], [9.242, 9.827, 21.712], [1.927, 8.759, 17.919], [5.957, 9.996, 19.539], [9.245, 4.576, 21.711], [0.494, 1.724, 23.726], [3.908, 3.443, 19.992], [0.508, 7.238, 18.307], [10.371, 7.852, 15.362], [9.244, 5.829, 23.294], [1.211, 10.11, 15.029], [0.495, 8.412, 22.194], [2.246, 4.575, 21.716], [3.689, 3.327, 16.034], [1.927, 5.928, 14.651], [1.793, 8.043, 14.601], [4.143, 7.663, 17.525], [2.671, 1.449, 14.699], [8.047, 7.185, 16.653], [9.157, 7.434, 13.564], [7.235, 1.565, 16.476], [5.474, 1.309, 18.891], [9.421, 6.074, 17.764], [1.188, 3.233, 15.038], [5.952, 9.346, 17.645], [0.95, 4.546, 13.198], [8.03, 9.365, 15.547], [0.876, 8.145, 12.695], [6.092, 6.82, 16.533], [2.175, 4.555, 16.175], [5.712, 6.951, 14.225], [5.909, 0.183, 13.935], [9.664, 6.055, 12.108]]}, "structure_after_r2SCAN": {"cell_angstrom": [10.5, 10.5, 29.0], "elements": "O O O O Si O O Si O Si O Si O O O O O Si Si O O Si Si Si O Si O O O Si O O O Si Si O O O Si O Si O O Si O Si O O Si O O O O O Si O O O O O O Si O Si Si O O O Si O O Si O O Hf O O O O O Hf O Hf Hf O O O Hf Hf O Hf Hf O O Hf Hf O O O O O O O O O Hf O O Hf Hf O O O O O O O Hf O O O Hf Hf Hf O Hf Hf O O O Hf O O O Hf O O O Hf O Hf O Hf O O O Sc Nd Nd Sc Sc O O O O O Nd O O O Sc Nd O O", "tags": "11101010110011101010101001111111010100000111000000000001100111001111000111221212221211212222211111112212122121221211212111211122221221122111212211111111111111111111", "positions_angstrom": [[5.239, 5.462, 12.535], [7.652, 8.157, 9.783], [9.862, 2.513, 12.086], [5.884, 2.443, 5.545], [0.761, 1.829, 11.523], [0.564, 1.267, 5.46], [7.257, 2.048, 12.157], [8.22, 1.629, 8.345], [8.984, 6.088, 9.375], [4.488, 5.306, 11.171], [4.979, 0.571, 7.311], [3.121, 4.092, 7.728], [6.764, 10.093, 11.206], [0.623, 9.283, 9.83], [1.159, 6.801, 9.58], [8.508, 2.124, 5.306], [9.236, 9.173, 11.634], [9.2, 8.319, 5.922], [1.576, 8.259, 9.045], [8.0, 7.351, 5.316], [5.639, 1.292, 9.614], [5.835, 0.018, 8.564], [7.675, 8.75, 11.302], [1.862, 1.843, 8.822], [3.276, 1.653, 5.676], [4.437, 7.758, 9.119], [8.513, 1.89, 9.881], [2.903, 4.99, 9.031], [0.436, 4.656, 10.547], [1.808, 5.458, 10.127], [8.289, 4.249, 11.018], [2.809, 5.433, 11.414], [7.012, 6.582, 7.594], [9.414, 5.415, 10.779], [3.934, 6.487, 6.215], [3.078, 8.496, 9.599], [9.583, 1.3, 7.542], [5.411, 6.386, 5.521], [4.66, 1.943, 6.495], [0.157, 7.94, 5.273], [6.974, 6.236, 5.992], [0.771, 0.297, 11.954], [3.16, 1.828, 9.776], [8.444, 2.674, 11.28], [1.915, 0.639, 7.731], [9.534, 1.0, 5.939], [1.792, 3.168, 7.86], [2.84, 7.321, 5.356], [8.152, 7.243, 8.554], [7.395, 0.229, 8.157], [2.162, 9.77, 5.47], [4.149, 7.168, 7.657], [7.429, 4.682, 5.674], [3.195, 5.057, 6.44], [1.643, 8.293, 5.853], [4.75, 1.441, 11.93], [4.878, 6.566, 10.134], [9.048, 9.944, 5.671], [7.467, 2.858, 7.587], [7.334, 7.816, 12.55], [4.793, 3.78, 10.553], [6.261, 0.763, 12.215], [4.41, 3.12, 7.584], [1.981, 0.748, 6.085], [4.572, 2.18, 10.447], [0.683, 1.863, 9.897], [5.436, 9.024, 8.937], [1.934, 2.635, 12.264], [7.337, 3.072, 5.979], [9.196, 7.953, 7.525], [1.437, 8.235, 7.45], [0.35, 9.334, 11.44], [3.127, 1.623, 17.514], [1.178, 6.532, 19.105], [2.946, 1.214, 22.504], [1.194, 7.613, 22.928], [8.433, 1.29, 18.799], [2.95, 10.461, 20.919], [4.278, 7.783, 14.764], [6.447, 10.468, 20.916], [9.945, 1.216, 22.502], [6.447, 7.941, 21.117], [10.006, 10.55, 18.773], [6.446, 1.218, 22.5], [9.926, 3.756, 17.43], [10.642, 1.108, 16.933], [6.446, 2.691, 21.11], [6.911, 0.47, 15.407], [8.198, 9.055, 21.4], [8.197, 5.173, 22.873], [6.446, 6.468, 22.505], [1.198, 3.801, 21.402], [4.698, 5.172, 22.876], [1.208, 4.003, 19.289], [6.372, 5.515, 18.7], [1.249, 2.728, 17.686], [2.68, 6.627, 16.989], [6.516, 4.147, 17.177], [8.334, 7.094, 15.022], [5.141, 1.422, 15.668], [1.196, 5.171, 22.873], [9.947, 7.936, 21.107], [1.156, 9.218, 19.262], [8.2, 7.615, 22.927], [8.258, 9.312, 19.287], [8.197, 3.805, 21.399], [2.946, 7.934, 21.114], [9.971, 9.207, 17.226], [4.695, 9.053, 21.404], [9.872, 5.355, 18.783], [8.197, 10.423, 22.875], [1.195, 10.42, 22.87], [8.129, 4.086, 19.289], [2.947, 2.684, 21.112], [1.159, 1.317, 19.185], [4.711, 9.734, 19.077], [4.694, 7.614, 22.932], [8.052, 2.857, 17.583], [9.948, 2.687, 21.112], [2.851, 4.085, 17.393], [4.651, 6.619, 18.835], [4.754, 2.975, 17.131], [4.696, 3.804, 21.401], [2.976, 5.485, 18.864], [8.12, 6.539, 18.76], [2.777, 10.566, 18.759], [2.946, 6.464, 22.505], [6.446, 5.219, 20.918], [4.696, 2.364, 22.928], [4.698, 10.422, 22.877], [10.706, 10.207, 15.474], [8.195, 2.365, 22.925], [9.944, 10.464, 20.917], [2.524, 9.344, 17.185], [6.675, 10.526, 18.833], [9.947, 5.214, 20.916], [1.196, 2.362, 22.931], [4.688, 4.041, 19.17], [1.071, 7.814, 17.545], [11.107, 8.214, 15.184], [9.946, 6.467, 22.499], [1.961, 10.437, 14.49], [1.197, 9.05, 21.399], [2.949, 5.213, 20.92], [4.416, 3.953, 15.328], [1.987, 6.115, 14.128], [2.302, 8.149, 14.111], [4.622, 8.185, 17.093], [3.287, 1.784, 14.282], [8.313, 7.668, 17.017], [9.336, 7.915, 13.635], [8.042, 1.967, 15.791], [6.153, 1.754, 18.035], [10.051, 6.55, 17.14], [1.672, 3.393, 15.029], [6.762, 9.598, 16.932], [0.853, 4.55, 13.179], [8.959, 9.951, 14.596], [1.039, 8.293, 12.432], [6.425, 6.733, 16.881], [2.802, 5.032, 15.589], [6.152, 6.523, 14.32], [6.197, 0.145, 13.651], [9.658, 6.141, 12.199]]}, "notes_on_the_results": {"known_limit": "Where our DFT code holds a lanthanide's 4f shell in the core, it uses pslibrary's PAW files with an added f projector. That projector was set by agreement with VASP, so a repeat in VASP isn't wholly independent. "}, "run_times": ["melt and quench of 2 cells with the learned potential PET-MAD, 64 runs (164 atoms): 2,202 to 6,378 s each on 4 vCPUs (AMD EPYC, Intel Xeon).", "r²SCAN relaxation in our DFT code, 128 runs (164 atoms): 132 to 704 s each on 16 vCPUs (AMD EPYC, Intel Xeon).", "HSE06 single point in our DFT code, 4 runs (164 atoms): 435 to 778 s each on 16 vCPUs (AMD EPYC)."]}